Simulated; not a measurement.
{"formula": "MgHg3Se4", "space_group": "P-43m", "property": "point defect", "of": {"defect": "Se vacancy"}, "method": {"name": "r²SCAN+rVV10 supercell at one k-point, searched from several starting structures in PBEsol, corrected for its size, and set against HSE06's band edges", "program": "VASP 6.6.1, with our DFT code for the band edges and the permittivity, and pydefect 0.10.1 for the correction", "known_error": "Seven anion vacancies' levels were 0.6 eV from measured ones on average; formation energies were 0.5 eV off for Schottky and Frenkel pairs, nearly all in halides, and a like calculation of neutral oxygen vacancies was 0.8 eV off."}, "notes": ["Only the nearest neighbours are listed, so longer bonds may be left out.", "The remaining notes are on the crystal's structure and ground state.", "The ground state's two gaps alone don't show whether spin–orbit coupling has inverted the bands."], "caution": "Some of these results are doubtful; see the notes after them.", "values": {"host_band_gap_eV": 0.77, "stable_charges": [2, 0], "further_charges_may_be_stable": true, "transition_levels": [{"charges": "+2/0", "above_valence_band_eV": 0.67, "below_conduction_band_eV": 0.1}], "formation_energy_with_fermi_level_at_valence_band_top_eV": {"+2": 0.01, "0": 1.34}, "formation_energy_with_fermi_level_in_mid_gap_eV": 0.77, "growth_for_these_energies": {"favours_the_defect": "most", "chemical_potentials_from_elements_at_0_K_eV": {"Se": -0.51}, "in_equilibrium_with": ["the phases into which the crystal would decompose, in its place", "elemental Hg", "solid HgSe from the Materials Project"]}, "opposite_growth": {"chemical_potentials_from_elements_at_0_K_eV": {"Se": -0.07}, "in_equilibrium_with": ["the phases into which the crystal would decompose, in its place", "solid MgSe from the Materials Project", "solid MgSe₂ from the Materials Project"], "adds_to_formation_energy_eV": 0.44}}, "structure": {"cell": {"a": 6.089}, "sites": [["Mg", "1a", 0, 0, 0], ["Hg", "3c", 0, 0.5, 0.5], ["Se", "4e", 0.2437, 0.2437, 0.2437]], "relaxed_in": "r²SCAN+rVV10", "starting_structure": "a calculated one, made by putting other elements into a structure from the Materials Project or the Crystallography Open Database and relaxing it with the learned potential PET-OMat"}, "ground_state": {"method": "r²SCAN+rVV10", "program": "our DFT code", "energy_above_hull_meV_per_atom": 37, "magnetic_order": "none"}, "notes_on_the_results": {"notes": ["Charges from +2 to 0 were calculated, in a supercell of 48 atoms whose images lie 10.5 Å apart. There, at one mean-value k-point, away from Γ, VASP relaxed eight defect structures with PBEsol, and then, with r²SCAN+rVV10, the best at each charge that the defect held. A relaxation stops, often at its first step in the second functional, once it is predicted to gain under 4 meV more in the first or 8 meV in the second, and that gain is counted. One that runs out of steps may have up to 50 meV left. The size correction (after Kumagai and Oba) uses a static permittivity of 18.2, from our DFT code's perturbation theory with r²SCAN. That functional gives this crystal a direct gap of only 0.33 eV, so the permittivity is a rough one, from a coarse k-mesh that avoids the points of high symmetry.", "Aligned by the mean electrostatic potential, HSE06's valence-band top lies 0.25 eV below r²SCAN+rVV10's, and its conduction-band bottom 0.24 eV above r²SCAN+rVV10's, whose gap is 0.28 eV with the supercell's settings. These values leave out spin–orbit coupling, which narrows the ground state's gap by 0.10 eV. Unless it is said below, a deep level stays put while those edges move, so its depth changes by that edge's shift.", "The level (+2/0) takes more than one electron at once, but there the charge +1 lies 0.09 eV higher by a hydrogen-like estimate, so near that a negative U isn't shown.", "At a charge of +2, its nearest Mg (at first 2.57 Å away) moves about 0.65 Å outwards, and its 3 nearest Hg (at first 2.66 Å away) move about 0.65 Å outwards. At a charge of 0, one Hg atom nearby moves 1.8 Å towards the site, and then has 1 Mg at 2.84 Å and 3 Se at 3.26 to 3.45 Å.", "These energies put the crystal 37 meV per atom above its competing phases of other formulas, so it is taken as level with them, which narrows the chemical potentials' range or fixes them.", "No run was made at a negative charge, since the search stops where PBEsol shows no level of the defect's own for more electrons, so such a state isn't ruled out.", "Another form of this crystal is 1 meV per atom lower, so this one may be unstable to a distortion that this supercell can't hold.", "The remaining notes are on the crystal's structure and ground state.", "In r²SCAN+rVV10, a gap as narrow as this crystal's is often half the real one, or less."]}, "run_times": {"this_property": ["Our DFT code, r²SCAN single point, 2 runs (8 atoms): 5 s (54 k-points) and 7 s (256 k-points) on 4 vCPUs (AMD EPYC).", "Our DFT code, r²SCAN single point with band energies, 3 runs (8 atoms, 5×5×5 k-mesh): from 6 s (bands at 2 k-points) to 10 s (bands at 36 k-points) on 4 vCPUs (AMD EPYC), summing to 25 s.", "Our DFT code, HSE06 single point with band energies (8 atoms, 5×5×5 k-mesh, bands at 1 k-point): 47 s on 16 vCPUs (AMD EPYC).", "Our DFT code, r²SCAN single point with band energies (8 atoms, 5×5×5 k-mesh, bands at 4 k-points): 7 s on 4 vCPUs (AMD EPYC).", "Our DFT code, r²SCAN DFPT permittivity and Born charges with their ground state (8 atoms, 32 k-points): 3.6 min on 4 vCPUs (AMD EPYC).", "Our DFT code, r²SCAN DFPT Γ-point phonons with their ground state (8 atoms, 32 k-points): 11 min on 4 vCPUs (AMD EPYC).", "pydefect, finite-size charge corrections, 7 runs: 2 to 3 s each on 4 vCPUs (AMD EPYC), summing to 17 s.", "Its runs, timed or not, include those on the perfect crystal, and any on an element, but not those behind its hull of competing phases."]}}